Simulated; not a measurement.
{"formula": "Ba3RuO6", "space_group": "C2/m", "property": "quasiparticle band gap", "method": {"name": "G₀W₀ from HSE06, without phonons or spin–orbit coupling", "program": "VASP 6.6.1", "known_error": "We have no test on such magnets, and in our tests on 15 magnetic insulators of 3d metals, G₀W₀ from HSE06 was within 0.45 eV of the measured gap, mostly an optical one, in five of divalent manganese, and 0.8 to 1.8 eV too wide in the others, but in one more, which r²SCAN leaves nearly without a gap, it was 1.1 eV too narrow."}, "notes": ["Whether the gap is direct is judged in the zone of the magnetic cell, which is twice as large as the crystal's primitive cell and folds its bands.", "Spin–orbit coupling on Ru could move the gap by tenths of an eV or more, either way.", "VASP gives the quasiparticle levels, in the ground state's magnetic order, and our own scripts extrapolate them in k-points and basis and interpolate them between k-points.", "The remaining notes are on the crystal's structure and ground state.", "Without a U, r²SCAN can turn an insulating oxide or halide with moments into a metal.", "r²SCAN can give a metal moments that are too large, or that the real one lacks, and can choose the wrong order."], "caution": "Some of these results are doubtful; see the notes after them.", "values": {"band_gap_eV": 1.46, "gap_type": "indirect", "least_direct_gap_eV": 1.64, "numerical_error_eV": 0.17, "band_gap_with_spin_orbit_eV": null, "band_gap_in_HSE06_eV": 1.0, "quasiparticle_weight_at_valence_top": 0.73, "quasiparticle_weight_at_conduction_bottom": 0.75}, "structure": {"cell": {"a": 10.41, "b": 6.052, "c": 6.326, "beta": 123.18}, "sites": [["Ba", "2a", 0, 0, 0], ["Ba", "4i", 0.2394, 0, 0.7228], ["Ru", "2d", 0, 0.5, 0.5], ["O", "4i", 0.2955, 0, 0.2082], ["O", "8j", 0.0558, 0.2746, 0.3478]], "relaxed_in": "r²SCAN", "starting_structure": "a calculated one from the Alexandria database"}, "ground_state": {"method": "r²SCAN", "program": "our DFT code", "energy_above_hull_meV_per_atom": 59, "band_gap_eV": 0.0, "magnetic_order": "antiferromagnetic", "kind_of_order_is_decided_in_this_method": false}, "notes_on_the_results": {"notes": ["By their charge within the atoms' spheres, the states at the top are 45% O p and 34% Ru d, and those at the bottom 45% Ru d and 30% O p. In these runs HSE06's own gap is 1.00 eV, and these two states lie 1.08 eV apart in it. The electrons' permittivity ε∞, in the RPA on HSE06's orbitals, is 4.4 on the finest mesh. The quasiparticles' weights Z are 0.73 at the top and 0.75 at the bottom.", "Convergence: meshes of 3 and 8 k-points, with the screening and the empty bands cut off at 100 eV, put the two edge states 1.45 eV apart. Extrapolating the mesh changes that by −0.02 eV, and extrapolating the basis by +0.03 eV. These steps are numerical, and only their sum is G₀W₀'s gap. The basis's effect was found by G₀W₀ from r²SCAN+U on a coarse mesh, in the chemical cell with parallel spins, with cutoffs of up to 340 eV, and carried to these states by a fit on their orbitals. The gap's numerical error is about ±0.17 eV, mostly from the basis.", "With spin–orbit coupling and the spins along c, the gap is 1.46 eV. The shifts are those of like states in PBEsol+U, at the edges' k-points and others near them in energy. They are found in a fixed potential, so any reordering of the d orbitals is left out. Self-consistent r²SCAN+U was tried first, but didn't finish, or didn't reach this state or find its like levels. These values with the coupling are unsure, since on Ru the coupling may be strong enough to reorder a shell or to bring another level to the gap, which such shifts would miss.", "HSE06 can hold up moments and open a false gap in a compound of a 4d or 5d metal that is really a metal, as many ruthenates and molybdates are.", "The remaining notes are on the crystal's structure and ground state.", "The magnetic order is undecided, since the lowest states are too close to rank with confidence.", "The ground state leaves out spin–orbit coupling, which is strong on Ru, and can change or remove the moments, and with them the order and any gap."]}, "run_times": {"this_property": ["Our DFT code, r²SCAN single point with band energies (20 atoms, 256 k-points, bands at 1 k-point, spin-polarised): 24 s on 16 vCPUs (AMD EPYC).", "Our DFT code, HSE06 single point with band energies (20 atoms, 50 k-points, bands at 8 k-points, spin-polarised): 76 s on 16 vCPUs (AMD EPYC)."]}}